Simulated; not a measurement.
{"formula": "HgSn2Bi2", "space_group": "C2/m", "property": "plasma frequency and Fermi velocity", "method": {"name": "r²SCAN+rVV10", "program": "The DFT code and BoltzTraP2 26.3.1", "known_error": "In our tests on 28 metals, its plasma frequencies missed the measured ones by 13% in the median and were mostly too high, most of all in the magnets Fe and FeSn, at 1.7 and 2.6 times the measured."}, "notes": ["BoltzTraP2 interpolated the bands from 14044 irreducible k-points. The sums over the Fermi surface are at 300 K, without spin–orbit coupling. The plasma frequency is Drude's, unscreened. All electrons are taken to have one mean free path λ, which isn't calculated. Correlations that make electrons heavier are left out."], "values": {"plasma_frequency_eV": 7.54, "rms_fermi_velocity_1e5_m_per_s": 11.2, "resistivity_times_mean_free_path_1e-16_ohm_m2": 10.3, "lowest_plasma_frequency_eV": 7.06, "highest_plasma_frequency_eV": 8.24, "resistivity_times_mean_free_path_along_best_axis_1e-16_ohm_m2": 9.05, "resistivity_times_mean_free_path_along_worst_axis_1e-16_ohm_m2": 12.1}, "structure": {"cell": {"a": 12.096, "b": 5.319, "c": 4.7, "beta": 108.07}, "sites": [["Hg", "2a", 0, 0, 0], ["Sn", "4i", 0.4099, 0, 0.1822], ["Bi", "4i", 0.1963, 0, 0.6193]], "relaxed_in": "r²SCAN+rVV10", "starting_structure": "a calculated one from the Alexandria database"}, "ground_state": {"method": "r²SCAN+rVV10", "program": "dft", "energy_above_hull_meV_per_atom": 85, "magnetic_order": "none"}, "notes_on_the_results": {"notes": ["The plasma frequency is 8.24 eV along b, 7.26 at 7° from the normal to the bc plane and 7.06 at 7° from c, with a root mean square of 7.54. On their own k-mesh, these sums have 0.49 states per eV and atom at the Fermi level.", "The resistivity times λ is 9.05 × 10⁻¹⁶ Ω m² along b, 10.3 at 32° from [101] and 12.1 at 17° from [10−1], with a harmonic mean of 10.3.", "The remaining notes are on the crystal's structure and ground state.", "The crystal's relaxation began in space group P-1 with 5 atoms in the primitive cell, and ended within 0.03 Å of the higher symmetry of space group C2/m."]}, "run_times": {"this_property": ["r²SCAN+rVV10 single point with band energies, 14 runs (5 atoms, 336 k-points): from 11 s (bands at 281 k-points) to 39 s (bands at 3,151 k-points) on 16 vCPUs (AMD EPYC), summing to 5.6 min.", "BoltzTraP2, band interpolation and Boltzmann transport, 3 runs (5 atoms, 5 bands): from 10 s (281 irreducible k-points) to 25 s (2,102 irreducible k-points) on 4 vCPUs (AMD EPYC), summing to 47 s.", "BoltzTraP2, band interpolation and Boltzmann transport, 2 runs (5 atoms, 5 bands): 79 s (6,302 irreducible k-points) and 7.7 min (14,044 irreducible k-points) on 32 vCPUs (AMD EPYC).", "Together these used 6.4 vCPU-hours."]}}